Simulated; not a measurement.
{"property": "capture of carriers at a defect's level", "host": "α-quartz SiO₂", "formula": "SiO2", "space_group": "P3_221", "defect": "As on a site of Si next to an interstitial O", "symbol": "As_Si–O_i", "level": "(+1/0)", "method": "Every value is calculated by DFT, and not measured, in our plane-wave PAW DFT code. Each is under its method's name: the screened hybrid HSE06; DD-r²SCAN, which is r²SCAN with a share of 1/ε∞ = 0.417 of unscreened exact exchange; the middle-range hybrid HISS; or plain r²SCAN, whose gap is too narrow. The cell has 144 sites, on r²SCAN's lattice, with one mean-value k-point and smooth cutoffs centred on 510 eV (HSE06 and HISS) and 540 eV (DD-r²SCAN and r²SCAN). Each charge's start came from a search of many sites, shapes and spins in r²SCAN and HSE06, on an earlier build. HSE06 relaxed those starts. To find two states that a downhill path joins, one charge's structure is then given the other charge and relaxed. Each method relaxed both states at those spins, and followed each along the line through the minima, with closed shells kept unpolarised. Lower electronic states were searched for at both minima's structures, and not at the other points. The points take a looser SCF tolerance than the default, which moved a test's energy by under 0.2 meV. Where the carrier leaves its orbital on the defect, the difference of the two curves is extended as a straight line. Levels have Kumagai and Oba's correction (Phys. Rev. B 89, 195205), and count from that method's own band edges. The ions beyond the cell are added, as a second vibration that a point charge displaces, to the relaxation energies, Huang–Rhys factors, light, barriers and cross-sections. Cross-sections follow Alkauskas, Yan and Van de Walle (Phys. Rev. B 90, 075202), on each method's anharmonic curves. All take HSE06's electron–phonon coupling with the bands within 26 meV of the edge, uncorrected for the cell's charge, and a point charge's Sommerfeld factor at HSE06's harmonic mean mass. That analysis is by our own code. There is no spin–orbit coupling, dispersion term, vibrational entropy or narrowing of the gap by vibrations.", "lab_check": {"result": "This kind missed most of the marks that were set before it was compared with measurements. Only its levels passed. The figures are HSE06's, mostly for Si, Ge and GaN, and no gate oxide or silicon nitride was checked.", "levels": "Passed in HSE06 and DD-r²SCAN, and missed in the other two. 55 of 57 were found, and missed by 0.13 eV on average (10% of the gap), and by up to 0.67. DD-r²SCAN's missed by 0.13, HISS's by 0.18 and r²SCAN's by 0.28. Differences within a host missed by 0.14 eV, which is 90% of their mean size, though those over 0.2 eV had the right sign in 93% of pairs. The only three in oxides (Ga₂O₃ and ZnO) were all about 0.4 eV too shallow (34 to 71% of their depth). HSE06's gaps of GaN and AlN are 8% too narrow, and the other hybrids' 5 to 16% too wide. Oxides' gaps may be further off.", "relaxation_energies": "Missed. 20 were too large by 0.17 eV on average (53% of the measured mean), as an offset and not a factor, and the other hybrids' were larger still. In GaN about 0.07 eV of that comes from how the measured ones are defined. Changes within a host were good to 28%, and those over 0.1 eV had the right sign in 96% of pairs. Ten phonon energies were 37% too low, largely as they leave out the ions beyond the cell.", "light": "Missed. All 16 energies were too low, by 0.45 eV on average (17%; DD-r²SCAN's missed by 12% and HISS's by 11%) and by up to 1.3 in ZnO, though changes over 0.2 eV within a host all had the right sign. Ten widths in GaN were within 11% on average, but their order was unreliable.", "cross_sections": "Missed badly. 30 of 44 got a value. The 16 that release under three times their relaxation energy were off by a median factor of 10, and by up to 10⁵. The other 14 were off by a median factor of about 6,000, and by up to 10¹⁰ or more, nearly all too low, as were all 7 at attractive centres.", "barriers": "Missed. The cross-sections' own had a value for only 11, which missed by 0.02 eV on average, or as much as their size. Of the 16 classical barriers on the curves, 8 were under 0.1 eV, and the rest were 0.12 to 2.3 eV. So a high barrier or a small cross-section here doesn't show that the real capture is slow."}, "known_error": "A random sample, of 69 levels of 25 defects, was repeated in HSE06 in a cell about twice as large, at one k-point. In gaps over 2 eV the levels moved by 0.3% of the gap on average, the relaxation energies by 1.5% of their mean and the barriers by 5% of theirs. In narrower gaps those were 1.3%, 7% and 27%, the last mostly in a few cases. Cross-sections typically moved under twofold, but at worst by over 10⁵ (in Ge). By the later, fuller set of those repeats, about one in nine distances between the minima, and one in seven Huang–Rhys factors, moved by 10% or more. Searching 26 crossings in all coordinates changed their barriers by about 20% of their mean, and lowered 5 by over 0.1 eV. In a small cell, VASP's HSE06 repeated 172 sums of the two relaxation energies to 0.3% of their mean in the wider gaps, and to 0.5% in the narrower. In one more it ended in another electronic state, and was 55% higher. A barrier that rests on an extended curve is rough. Searching 61 defects again, with three times the random moves, found a lower state at 7 of their 183 stable charges (4%).", "definitions": "Q is the mass-weighted distance along the straight line from the higher charge's minimum (x = 0) to the lower's (x = 1). A charge's relaxation energy is its energy at the other's structure above its own minimum. Its phonon energy is from the cell's curvature along Q about that minimum, and its Huang–Rhys factor counts the phonons in its relaxation. A barrier on the curves is the least classical energy at which the two states meet, with the carrier at its band's edge. Tunnelling or a crossing off the line can make a real activation energy far lower, and a repulsive centre's field adds to it. Marcus's is (released − λ)²/4λ, for the mean relaxation energy λ, where the two are within twofold. A capture is inverted if it releases more than the final charge's relaxation energy. Light's energies are vertical ones, between the level and that band's edge. They're given where they lie in the gap and both charges keep the carrier on the defect, and don't show that it glows. A width is at half height, for a Gaussian. It takes one vibration along the line for all those in the cell, and so is narrower than they would give wherever soft and stiff ones both take part. A cross-section is for direct capture by many phonons alone, into one final structure, and is the coefficient over √(3kT/m), with the density-of-states mass. It leaves out capture through excited or hydrogen-like states, other vibrations, Auger capture and light, so a real one can be far larger. The carrier is taken to be in its band, though many oxides trap holes by themselves. A host's atom between the sites, with an empty site beside it, has sometimes just swung aside by about 1 Å, with its bonds whole. A small v is a vacancy.", "notes_with_values_in_HSE06_unless_they_name_another_method": ["Some of these results are doubtful; see the notes after them."], "band_gap_eV": {"HSE06": 7.82, "DD-r²SCAN": 10.58, "HISS": 8.97, "r²SCAN": 6.61}, "level_above_valence_band_eV": {"HSE06": 2.07, "DD-r²SCAN": 3.42, "HISS": 2.66, "r²SCAN": 1.02}, "distance_between_the_minima_u½Å": {"HSE06": 5.4, "DD-r²SCAN": 6.8, "HISS": 6.31, "r²SCAN": 5.14}, "longest_move_of_an_atom_Å": {"HSE06": 0.65, "DD-r²SCAN": 0.92, "HISS": 0.84, "r²SCAN": 0.57}, "part_of_each_relaxation_energy_from_ions_beyond_the_cell_eV": 0.33, "states": [{"charge": 1, "net_spin_μB": 0, "structure_in_HSE06": "One As lies on a 4-fold site of Si, with 4 O at 1.65 to 1.71 Å. One O lies 0.86 Å from a 2-fold site of O, with 1 O at 1.45 Å and 1 Si at 1.68 Å. Those two atoms are 2.23 Å apart. Of the host's other atoms, these have drawn apart: Si–O from 1.62 to 2.61 Å.", "relaxation_is_a_rough_one_from_an_extended_curve_in": "r²SCAN", "relaxation_energy_eV": {"HSE06": 3.19, "DD-r²SCAN": 4.27, "HISS": 4.06, "r²SCAN": 2.25}, "phonon_energy_meV": {"HSE06": 49, "DD-r²SCAN": 52, "HISS": 54, "r²SCAN": 43}, "Huang_Rhys_factor": {"HSE06": 61.0, "DD-r²SCAN": 78.0, "HISS": 72.0, "r²SCAN": 48.0}}, {"charge": 0, "net_spin_μB": 1, "structure_in_HSE06": "One O lies between the sites, with 1 As at 1.71 Å and 4 O at 2.19 to 2.72 Å. One As lies on a 4-fold site of Si, with 5 O at 1.71 to 1.78 Å. Those two atoms are 1.71 Å apart.", "relaxation_energy_eV": {"HSE06": 4.68, "DD-r²SCAN": 5.67, "HISS": 5.33, "r²SCAN": 4.51}, "phonon_energy_meV": {"HSE06": 34, "DD-r²SCAN": 37, "HISS": 36, "r²SCAN": 34}, "Huang_Rhys_factor": {"HSE06": 130.0, "DD-r²SCAN": 150.0, "HISS": 140.0, "r²SCAN": 130.0}}], "electron_capture": {"reaction": "As_Si–O_i(+1) + e⁻ → As_Si–O_i(0)", "centre": "attractive", "energy_released_eV": {"HSE06": 5.75, "DD-r²SCAN": 7.16, "HISS": 6.31, "r²SCAN": 5.59}, "barrier_rests_on_an_extended_curve_in": "HSE06, DD-r²SCAN, HISS and r²SCAN", "barrier_on_the_curves_eV": {"HSE06": 0.01, "DD-r²SCAN": "0.1 to 0.2, by where the extension begins", "HISS": 0.0, "r²SCAN": "0.0 to 0.2, by where the extension begins"}, "Marcus's_barrier_eV": {"HSE06": 0.21, "DD-r²SCAN": 0.24, "HISS": 0.14}, "emitted_light_eV": {"HSE06": 1.07, "DD-r²SCAN": 1.5, "HISS": 0.98, "r²SCAN": 1.08}, "no_cross_section": "No usable electron–phonon coupling was obtained."}, "hole_capture": {"reaction": "As_Si–O_i(0) + h⁺ → As_Si–O_i(+1)", "centre": "neutral", "energy_released_eV": {"HSE06": 2.07, "DD-r²SCAN": 3.42, "HISS": 2.66, "r²SCAN": 1.02}, "Marcus's_barrier_eV": {"HSE06": 0.22, "DD-r²SCAN": 0.12, "HISS": 0.22}, "absorbed_light_that_frees_the_carrier_eV": {"HSE06": 6.75, "DD-r²SCAN": 9.08, "HISS": 7.99, "r²SCAN": 5.53}, "no_cross_section": "No usable electron–phonon coupling was obtained."}, "agreement_between_methods": {"the_level_lies": {"in the gap's lower half": "HSE06, DD-r²SCAN, HISS and r²SCAN"}, "the_lower_barrier_on_the_curves_is": {"the electron's": "HSE06 and HISS"}, "the_electron's_capture_is": {"inverted": "HSE06, DD-r²SCAN, HISS and r²SCAN"}, "the_hole's_capture_is": {"not inverted": "HSE06, DD-r²SCAN, HISS and r²SCAN"}, "range_of_λ_among_the_hybrids_as_percent_of_its_mean": 23}, "atoms_in_HSE06": {"orbital_that_takes_the_carrier": "By Löwdin's projections at x = 0.5 and one k-point, which can make like atoms differ, it has 50% on O2 (mostly p) and 42% on O1 (mostly p), and 0% on the half of the atoms that is furthest from the defect.", "bonds_and_near_distances_that_change_most_Å_from_+1_to_0": ["O1–O2 1.447 → 2.194", "O1–As1 2.229 → 1.777", "O3–As1 1.654 → 1.746", "O1–Si1 1.676 → 1.614", "Si2–O3 1.658 → 1.607", "O4–As1 1.665 → 1.713"], "columns": "atom | place at x = 0, in Å from the defect's middle | move to x = 1, in Å | moments at x = 0 and 1, in μB | Bader charges likewise", "nearest_atoms": ["O1 | -0.77 0.67 -0.46 | -0.02 -0.28 -0.02 | 0.00 0.16 | -0.83 -1.41", "As1 | 0.77 -0.67 0.46 | -0.17 0.23 -0.16 | 0.00 0.01 | 3.05 3.10", "O2 | 0.59 0.96 -0.05 | 0.55 0.23 0.25 | 0.00 0.78 | -0.59 -0.70", "O3 | 2.34 -0.62 0.97 | -0.16 -0.25 -0.07 | 0.00 0.03 | -1.41 -1.48", "O4 | -0.32 -1.10 1.64 | -0.01 0.07 -0.04 | 0.00 0.00 | -1.39 -1.45", "O5 | 0.61 -1.71 -0.83 | -0.01 0.07 -0.08 | 0.00 0.00 | -1.39 -1.44", "Si1 | -1.29 1.63 -1.73 | 0.11 -0.18 0.10 | 0.00 0.01 | 3.33 3.34", "Si2 | 3.27 -1.02 2.29 | -0.13 0.00 -0.10 | 0.00 0.00 | 3.35 3.35"]}, "curves_in_HSE06": {"columns": "x | Q in u½Å | the cell's energy in eV above its own minimum, of As_Si–O_i(+1) | of As_Si–O_i(0). Brackets mark a point that the curve leaves out, as one charge's electrons are changing their state there or before it, and a dash one that wasn't obtained.", "points": ["-0.45 | -2.44 | 2.646 | (6.807)", "-0.35 | -1.90 | 1.440 | (5.663)", "-0.25 | -1.33 | 0.633 | (4.917)", "-0.15 | -0.81 | 0.210 | (4.538)", "0.00 | 0.00 | 0.000 | (4.347)", "0.17 | 0.90 | 0.191 | 3.263", "0.33 | 1.80 | 0.645 | 1.895", "0.50 | 2.70 | 1.224 | 0.987", "0.67 | 3.60 | 1.823 | 0.420", "0.83 | 4.50 | 2.370 | 0.105", "1.00 | 5.40 | 2.855 | 0.000", "1.19 | 6.45 | 3.407 | 0.165", "1.36 | 7.36 | (3.966) | 0.640", "1.52 | 8.19 | – | 1.429", "1.67 | 9.03 | – | 2.620"]}, "host_crystal": {"primitive_cell_Å": ["4.9192 0.0000 0.0000", "-2.4596 4.2602 0.0000", "0.0000 0.0000 5.4160"], "supercell_matrix": [[-2, 1, 0], [-2, -3, 0], [2, 1, 2]], "nearest_image_Å": 13, "means_over_directions_in_r²SCAN": {"optical_permittivity": 2.4, "static_permittivity": 4.5, "mean_longitudinal_optical_phonon_meV": 124}, "masses_of_one_band_and_valley_in_HSE06": {"electron": {"density_of_states": 0.49, "harmonic_mean": 0.49}, "hole": {"density_of_states": 4.2, "harmonic_mean": 3.0}}}, "notes_on_the_results": {"notes_with_values_in_HSE06_unless_they_name_another_method": ["This As_Si–O_i(+1) lies 0.21 eV above the lowest that was found at that charge, and so is metastable. The level between the two charges' lowest states is at 2.28 eV from the valence band's edge.", "At the other charge's structure As_Si–O_i(+1) has a lower electronic state than the one whose values are given: by 0.58 eV in HSE06 (net spin 2 μB), 1.14 eV in DD-r²SCAN (net spin 2 μB) and 0.90 eV in HISS (net spin 2 μB).", "In HSE06, DD-r²SCAN, HISS and r²SCAN the carrier changes its orbital on the defect between the minima. The curves keep to one orbital, so barriers beyond that change are less sure.", "In HSE06, DD-r²SCAN and HISS an atom moves by over 0.6 Å, so one straight vibration describes the change only roughly.", "In DD-r²SCAN an atom ended over 0.25 Å from its start, so the values are for another structure than HSE06's.", "A level that involves a strongly relaxed state can depend on the cell. "]}, "run_times": ["HSE06 relaxation and search for lower electronic states in our DFT code, 4 runs (145 atoms): 20 to 29 s each on one H100.", "HSE06 in our DFT code: both charges' relaxations, the points of both curves, and the searches for lower electronic states (145 atoms): 170 s on one H100.", "HSE06 relaxation of the perfect supercell, and band edges in the primitive cell, in our DFT code (144 atoms): 15 s on one H200.", "HSE06 electron–phonon couplings with the band edges in our DFT code (145 atoms): 48 s on one H100.", "DD-r²SCAN in our DFT code: both charges' relaxations, the points of both curves, and the searches for lower electronic states (145 atoms): 283 s on one H100.", "DD-r²SCAN relaxation of the perfect supercell, and band edges in the primitive cell, in our DFT code (144 atoms): 14 s on one H200.", "HISS in our DFT code: both charges' relaxations, the points of both curves, and the searches for lower electronic states (145 atoms): 250 s on one H100.", "HISS relaxation of the perfect supercell, and band edges in the primitive cell, in our DFT code (144 atoms): 24 s on one H200.", "r²SCAN in our DFT code: both charges' relaxations, the points of both curves, and the searches for lower electronic states (145 atoms): 609 s on 32 vCPUs (Intel Xeon 6975P-C).", "r²SCAN relaxation of the perfect supercell, and band edges in the primitive cell, in our DFT code (144 atoms): 10 s on 32 vCPUs (AMD EPYC)."]}